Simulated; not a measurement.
{"material": "Lu on β-Ga₂O₃(100)", "family": "contacts to zinc oxide and gallium oxide", "design": {"semiconductor": "beta-Ga2O3", "face": "(100)", "contact": "Lu"}, "name": "Lu on β-Ga₂O₃(100)", "semiconductor": "beta-Ga2O3", "semiconductor_face": "(100)", "contact": "Lu", "contact_structure": "hcp", "contact_space_group": "P6_3/mmc", "spin": "none, so any magnetic order is left out", "terminating_element": null, "segregated_element": null, "method": "Periodic cells of alternating semiconductor and contact, each with two interfaces and its own orientation of the contact, which takes the strain. The learned potential PET-MAD chose each cell's endings and arrangement. The DFT code then relaxed all but the semiconductor's middle in r²SCAN (PAW, 480 eV). That build's own runs of the bulk crystals set its energies and levels against tables of the crystals' lattices, energies of formation and HSE06 band edges. Those tables and the comparison with measurements were made beforehand, with older builds of the DFT code. A barrier joins r²SCAN's Fermi level to the bulk's HSE06 band edges through the electrostatic potential in that middle. It and the interface energy are means of the cell's two interfaces. The interface energy is against the bulk semiconductor and the strained contact, whose strain energy is the learned potential's, at the chemical potentials given, which are in the middle of any range that is left free, and against the pure element for any added atoms. That with no reservoir has each cell at the potentials that favour it least, of those that the two crystals allow. A relaxation has settled once its forces are under 0.12 eV/Å and the next step promises under 0.03 eV, or once they are under 0.35 eV/Å and two steps have gained under 0.03 eV.", "check_against_measurements": {"summary": "This method failed its comparison with measurements on such contacts. Against published electron barriers of 28 contacts on ZnO and β-Ga₂O₃, it was 0.57 eV off (root mean square), and 0.28 eV too low on average. The difference between two contacts was 0.75 eV off, which is worse than the 0.25 eV of predicting none, as it makes barriers vary with the metal far more than measured ones do. Compounds and interface energies are unchecked. That comparison came before the search was made to favour stoichiometric faces, and a rerun of most of its cases was still worse than predicting none. The calculated gaps of ZnO and β-Ga₂O₃ are only 2.50 and 4.19 eV, against a measured 3.35 (as quoted in Allen's thesis, University of Canterbury, 2008) and 4.88 (as quoted by Mock et al., Physical Review B 96, 245205, 2017), so hole barriers are probably too low. So these values are this method's, and aren't known to be a real contact's.", "properties": {}}, "notes": ["the 4f electrons of Lu are held in the core, as for a trivalent atom", "every interface is clean and at 0 K; the search lets the outer 3 to 4 Å of each crystal mix, which for a reactive metal can take up most or all of the contact, as that may be only 11 Å thick", "the search is short and can miss the lowest arrangement, and the barriers have no image lowering or band bending", "the k-mesh is shifted to leave out the zone's centre, so states at a band's very edge aren't sampled; a negative barrier means that the Fermi level lies in the band, and its size is rough", "in choosing the cells, any more or less O than a stoichiometric face has was priced at whichever end of the semiconductor's range of chemical potentials favours it least"], "caution": "Some of these results are doubtful; see the notes after them.", "electron_barrier_eV": -0.11, "hole_barrier_eV": 4.29, "hse06_band_gap_eV": 4.19, "interface_energy_J_per_m2": -7.6, "interface_energy_with_no_reservoir_J_per_m2": -6.22, "values_are": "means over the cells", "cells_without_a_result": 0, "barrier_standard_error_eV": 0.27, "barrier_standard_error_is": "from the 0.27 eV by which such a contact's cells usually scatter", "chemical_potentials_against_the_elements_eV": {"Ga": -2.61, "O": -1.74, "Lu": 0.0}, "cells": [{"contact_face": "(0001)", "contact_strains_percent": [-0.3, -5.7], "area_angstrom2": 70.6, "formula": "Ga70Lu39O112", "electron_barrier_eV": -0.11, "hole_barrier_eV": 4.29, "interface_energy_J_per_m2": -7.6, "rough_electron_barriers_at_the_semiconductors_upper_and_lower_faces_from_the_field_in_its_middle_eV": [-0.26, 0.05], "k_mesh": [4, 2, 1], "largest_force_eV_per_angstrom": 0.101, "relaxation_settled": false, "thickest_mixed_layer_angstrom": 8.0, "contact_atoms": 39, "contact_atoms_over_3.6_angstrom_from_the_semiconductors": 3, "structure_from_the_learned_potential": {"lattice_angstrom": [[-6.077, 0.0, 0.0], [-3.038, -11.616, 0.0], [-1.292, -0.599, 42.599]], "species": ["O", "O", "O", "O", "Lu", "Lu", "Lu", "Lu", "Lu", "Lu", "Lu", "O", "O", "O", "O", "O", "O", "Lu", "Lu", "Ga", "O", "Lu", "Lu", "Lu", "Ga", "O", "Ga", "Ga", "O", "O", "O", "Ga", "Ga", "Ga", "Ga", "Lu", "Ga", "Ga", "O", "O", "O", "O", "O", "O", "O", "O", "Ga", "Ga", "Ga", "Ga", "Ga", "Ga", "O", "O", "Ga", "Ga", "O", "O", "O", "O", "O", "O", "O", "O", "O", "O", "O", "O", "O", "O", "Ga", "Ga", "Ga", "Ga", "Ga", "Ga", "Ga", "Ga", "O", "O", "O", "O", "O", "O", "O", "O", "Ga", "Ga", "Ga", "Ga", "Ga", "Ga", "Ga", "Ga", "O", "O", "O", "O", "O", "O", "O", "O", "O", "O", "O", "O", "O", "O", "O", "O", "Ga", "Ga", "Ga", "Ga", "Ga", "Ga", "Ga", "Ga", "O", "O", "O", "O", "O", "O", "O", "O", "Ga", "Ga", "Ga", "Ga", "Ga", "Ga", "Ga", "Ga", "O", "O", "O", "O", "O", "O", "O", "O", "O", "O", "O", "O", "O", "Ga", "Ga", "O", "O", "Ga", "Ga", "O", "Ga", "Ga", "Ga", "Ga", "O", "O", "O", "O", "O", "O", "O", "O", "Ga", "Ga", "Ga", "Ga", "Ga", "O", "Ga", "O", "O", "Ga", "Ga", "O", "O", "O", "O", "O", "Lu", "O", "O", "Lu", "O", "O", "Lu", "O", "Lu", "O", "O", "Lu", "O", "Lu", "Lu", "Lu", "O", "Lu", "Lu", "Ga", "Lu", "Lu", "Ga", "Ga", "Ga", "Lu", "Lu", "Lu", "Lu", "Lu", "Lu", "Lu", "Lu", "Lu", "Lu", "Lu", "Lu", "Lu", "Lu"], "cartesian_positions_angstrom": [[-7.928, -8.751, -18.177], [-1.496, -1.6, -17.933], [-4.654, -10.376, -17.834], [-4.813, -0.591, -17.535], [-6.89, -6.908, -17.603], [-6.379, -3.301, -17.339], [-6.752, -10.307, -17.15], [-3.795, -8.579, -17.146], [-3.234, -1.982, -16.692], [-4.0, -5.381, -16.793], [-0.589, -0.128, -16.284], [-6.115, -5.275, -16.442], [-5.955, -8.426, -16.159], [-2.502, -6.863, -16.018], [-2.548, -9.832, -15.874], [-2.782, -0.119, -15.538], [-1.298, -2.772, -15.464], [-1.434, -4.923, -14.817], [-7.554, -8.387, -14.717], [-4.247, -3.551, -14.562], [-5.819, -0.524, -14.401], [-3.852, -0.363, -13.661], [-0.785, -1.974, -13.388], [-4.381, -5.674, -12.692], [-7.289, -6.892, -12.394], [-2.355, -1.041, -12.277], [-7.657, -9.579, -12.18], [-1.69, -4.367, -12.092], [-5.65, -1.494, -11.441], [-4.2, -7.117, -11.131], [-4.534, -4.442, -10.985], [-3.567, -8.913, -10.852], [-5.953, -3.3, -10.791], [-5.863, -9.715, -10.488], [-8.049, -11.532, -10.454], [-1.829, -1.144, -10.171], [-7.511, -6.039, -10.07], [-4.444, -5.89, -9.771], [-6.386, -11.45, -9.501], [-3.294, -11.595, -9.178], [-2.899, -2.737, -9.003], [-6.059, -5.766, -8.938], [-3.091, -8.644, -8.927], [-2.858, -5.721, -8.913], [-6.055, -2.861, -8.94], [-6.103, -8.68, -8.877], [-4.439, -2.851, -7.953], [-7.646, -8.669, -7.87], [-4.58, -8.684, -7.817], [-1.49, -2.945, -7.799], [-0.031, -0.028, -7.199], [-6.131, -11.638, -7.033], [-1.571, -1.22, -7.164], [-4.567, -1.226, -7.122], [-6.06, -5.883, -7.002], [-2.996, -5.875, -6.992], [-4.531, -7.056, -6.998], [-4.502, -4.428, -6.956], [-7.627, -10.28, -6.95], [-7.575, -7.106, -6.921], [-4.612, -10.292, -6.926], [-1.476, -4.485, -6.852], [-3.055, -11.478, -5.128], [-6.096, -11.467, -5.081], [-6.042, -5.65, -5.064], [-3.037, -5.646, -5.055], [-3.038, -8.846, -4.931], [-6.076, -8.846, -4.931], [-6.076, -3.038, -4.931], [-3.038, -3.038, -4.931], [-7.596, -10.055, -4.864], [-4.557, -10.055, -4.864], [-4.557, -4.247, -4.864], [-1.519, -4.247, -4.864], [-6.076, -1.428, -4.054], [-3.038, -1.428, -4.054], [-6.076, -7.236, -4.054], [-3.038, -7.236, -4.054], [-4.557, -1.385, -3.02], [-1.519, -1.385, -3.02], [-4.557, -7.193, -3.02], [-7.596, -7.193, -3.02], [-7.596, -10.19, -2.931], [-4.557, -10.19, -2.931], [-4.557, -4.382, -2.931], [-1.519, -4.382, -2.931], [-6.076, -10.147, -1.897], [-3.038, -10.147, -1.897], [-3.038, -4.339, -1.897], [-6.076, -4.339, -1.897], [-4.557, -1.52, -1.087], [-1.519, -1.52, -1.087], [-4.557, -7.328, -1.087], [-7.596, -7.328, -1.087], [-3.038, -2.729, -1.02], [-6.076, -2.729, -1.02], [-3.038, -8.537, -1.02], [-6.076, -8.537, -1.02], [-3.038, -0.118, -0.913], [-6.076, -0.118, -0.913], [-3.038, -5.926, -0.913], [-6.076, -5.926, -0.913], [-4.557, -1.303, 0.913], [-1.519, -1.303, 0.913], [-4.557, -7.111, 0.913], [-7.596, -7.111, 0.913], [-7.596, -10.308, 1.02], [-4.557, -10.308, 1.02], [-4.557, -4.5, 1.02], [-1.519, -4.5, 1.02], [-6.076, -11.517, 1.087], [-3.038, -11.517, 1.087], [-3.038, -5.709, 1.087], [-6.076, -5.709, 1.087], [-4.557, -2.89, 1.897], [-1.519, -2.89, 1.897], [-4.557, -8.698, 1.897], [-7.596, -8.698, 1.897], [-3.038, -2.847, 2.931], [-6.076, -2.847, 2.931], [-3.038, -8.655, 2.931], [-6.076, -8.655, 2.931], [-3.038, -0.036, 3.02], [-6.076, -0.036, 3.02], [-3.038, -5.844, 3.02], [-6.076, -5.844, 3.02], [-4.557, -11.61, 4.054], [-7.596, -11.61, 4.054], [-1.519, -5.802, 4.054], [-4.557, -5.802, 4.054], [-3.038, -2.982, 4.864], [-6.076, -2.982, 4.864], [-3.038, -8.79, 4.864], [-6.076, -8.79, 4.864], [-1.519, -4.192, 4.931], [-4.557, -4.192, 4.931], [-7.596, -10.0, 4.931], [-4.557, -10.0, 4.931], [-1.521, -1.578, 5.078], [-4.556, -1.576, 5.08], [-7.589, -7.366, 5.099], [-4.562, -7.366, 5.097], [-3.042, -8.552, 6.909], [-6.073, -8.546, 6.928], [-6.078, -2.791, 6.94], [-3.038, -2.772, 6.951], [-6.084, -0.146, 7.007], [-4.58, -1.371, 7.011], [-1.505, -1.376, 7.011], [-3.04, -0.184, 7.063], [-3.036, -5.942, 7.099], [-4.553, -7.148, 7.049], [-7.597, -7.149, 7.05], [-6.074, -5.94, 7.155], [-6.069, -10.153, 7.829], [-3.053, -10.143, 7.845], [-3.032, -4.331, 7.946], [-6.07, -4.32, 8.009], [-7.594, -10.107, 8.893], [-4.567, -10.119, 8.933], [-4.616, -1.511, 8.968], [-1.474, -1.512, 8.974], [-4.52, -7.297, 9.05], [-7.627, -7.288, 9.051], [-4.522, -4.285, 9.087], [-1.543, -4.288, 9.09], [-3.046, -1.533, 9.816], [-6.073, -7.362, 9.977], [-6.083, -1.465, 10.053], [-3.036, -7.112, 10.081], [-7.597, -10.209, 10.766], [-6.102, -11.548, 10.87], [-4.575, -10.23, 10.836], [-3.027, -11.452, 10.937], [-6.053, -5.758, 10.991], [-1.506, -4.243, 11.035], [-4.55, -4.23, 11.036], [-3.034, -8.794, 11.056], [-6.089, -8.908, 11.096], [-6.074, -2.992, 11.133], [-3.036, -5.597, 11.224], [-3.051, -2.795, 11.244], [-3.129, -0.948, 12.787], [-4.563, -10.451, 13.007], [-7.654, -10.521, 13.138], [-6.034, -6.222, 13.047], [-1.303, -4.509, 13.078], [-4.711, -4.459, 13.126], [-3.013, -8.799, 13.178], [-7.482, -7.591, 13.727], [-3.0, -5.42, 13.861], [-4.444, -7.39, 13.885], [-1.573, -1.61, 14.072], [-6.105, -9.408, 14.117], [-4.629, -1.555, 14.178], [-0.114, -0.004, 14.413], [-6.091, -3.219, 14.38], [-3.052, -1.567, 15.82], [-2.721, -6.209, 15.818], [-4.414, -7.427, 16.168], [-7.434, -7.638, 16.773], [-8.239, -10.407, 16.994], [-2.625, -4.515, 17.106], [-5.226, -10.333, 17.219], [-5.824, -5.247, 17.165], [-0.545, -1.016, 17.389], [-5.052, -2.927, 17.409], [-1.096, -2.796, 19.746], [-4.117, -1.042, 19.458], [-4.092, -11.156, 20.057], [-7.171, -6.067, 19.702], [-4.218, -4.416, 19.823], [-7.112, -9.374, 19.653], [-4.067, -7.759, 19.459], [-3.079, -2.681, 22.546], [-6.124, -1.274, 22.832], [-6.162, -11.002, 22.579], [-2.975, -5.93, 22.287], [-6.01, -4.506, 22.483], [-2.99, -9.309, 22.349], [-5.973, -7.632, 22.278]]}, "structure_relaxed_in_r2scan": {"lattice_angstrom": [[-6.077, 0.0, 0.0], [-3.038, -11.616, 0.0], [-1.222, -0.688, 42.606]], "species": ["O", "O", "O", "O", "Lu", "Lu", "Lu", "Lu", "Lu", "Lu", "Lu", "O", "O", "O", "O", "O", "O", "Lu", "Lu", "Ga", "O", "Lu", "Lu", "Lu", "Ga", "O", "Ga", "Ga", "O", "O", "O", "Ga", "Ga", "Ga", "Ga", "Lu", "Ga", "Ga", "O", "O", "O", "O", "O", "O", "O", "O", "Ga", "Ga", "Ga", "Ga", "Ga", "Ga", "O", "O", "Ga", "Ga", "O", "O", "O", "O", "O", "O", "O", "O", "O", "O", "O", "O", "O", "O", "Ga", "Ga", "Ga", "Ga", "Ga", "Ga", "Ga", "Ga", "O", "O", "O", "O", "O", "O", "O", "O", "Ga", "Ga", "Ga", "Ga", "Ga", "Ga", "Ga", "Ga", "O", "O", "O", "O", "O", "O", "O", "O", "O", "O", "O", "O", "O", "O", "O", "O", "Ga", "Ga", "Ga", "Ga", "Ga", "Ga", "Ga", "Ga", "O", "O", "O", "O", "O", "O", "O", "O", "Ga", "Ga", "Ga", "Ga", "Ga", "Ga", "Ga", "Ga", "O", "O", "O", "O", "O", "O", "O", "O", "O", "O", "O", "O", "O", "Ga", "Ga", "O", "O", "Ga", "Ga", "O", "Ga", "Ga", "Ga", "Ga", "O", "O", "O", "O", "O", "O", "O", "O", "Ga", "Ga", "Ga", "Ga", "Ga", "O", "Ga", "O", "O", "Ga", "Ga", "O", "O", "O", "O", "O", "Lu", "O", "O", "Lu", "O", "O", "Lu", "O", "Lu", "O", "O", "Lu", "O", "Lu", "Lu", "Lu", "O", "Lu", "Lu", "Ga", "Lu", "Lu", "Ga", "Ga", "Ga", "Lu", "Lu", "Lu", "Lu", "Lu", "Lu", "Lu", "Lu", "Lu", "Lu", "Lu", "Lu", "Lu", "Lu"], "cartesian_positions_angstrom": [[-7.806, -8.844, -18.114], [-1.489, -1.595, -17.797], [-4.711, -10.346, -17.739], [-4.791, -0.503, -17.456], [-6.849, -6.974, -17.406], [-6.431, -3.355, -17.202], [-6.719, -10.302, -16.878], [-3.683, -8.556, -17.228], [-3.244, -1.981, -16.583], [-4.047, -5.418, -16.761], [-0.61, -0.097, -16.25], [-6.186, -5.293, -16.268], [-6.126, -8.453, -15.926], [-2.565, -6.886, -15.975], [-2.636, -9.821, -15.825], [-2.787, -0.173, -15.409], [-1.375, -2.843, -15.382], [-1.529, -4.93, -14.709], [-7.768, -8.391, -14.625], [-4.34, -3.537, -14.483], [-5.857, -0.527, -14.38], [-3.929, -0.507, -13.515], [-0.856, -1.934, -13.383], [-4.45, -5.736, -12.65], [-7.345, -6.851, -12.353], [-2.34, -0.986, -12.168], [-7.643, -9.596, -12.076], [-1.738, -4.315, -12.012], [-5.585, -1.427, -11.46], [-4.246, -7.145, -11.082], [-4.532, -4.467, -10.974], [-3.565, -8.944, -10.824], [-5.903, -3.246, -10.851], [-5.856, -9.683, -10.431], [-7.996, -11.457, -10.371], [-1.791, -1.121, -10.12], [-7.514, -5.93, -10.062], [-4.456, -5.892, -9.758], [-6.308, -11.486, -9.269], [-3.259, -11.624, -9.108], [-2.877, -2.72, -8.954], [-6.054, -5.786, -8.881], [-3.084, -8.65, -8.864], [-2.883, -5.738, -8.863], [-6.027, -2.867, -8.93], [-6.089, -8.676, -8.791], [-4.431, -2.841, -7.939], [-7.644, -8.653, -7.831], [-4.562, -8.675, -7.772], [-1.449, -2.939, -7.79], [-0.022, -0.041, -7.17], [-6.126, -11.634, -7.131], [-1.548, -1.24, -7.076], [-4.566, -1.241, -7.048], [-6.061, -5.891, -6.982], [-3.0, -5.877, -6.973], [-4.531, -7.065, -6.899], [-4.501, -4.422, -6.902], [-7.634, -10.273, -6.9], [-7.578, -7.1, -6.849], [-4.596, -10.293, -6.88], [-1.474, -4.48, -6.821], [-3.05, -11.463, -5.063], [-6.094, -11.46, -5.06], [-6.046, -5.638, -5.019], [-3.033, -5.634, -5.011], [-3.038, -8.846, -4.931], [-6.076, -8.846, -4.931], [-6.076, -3.038, -4.931], [-3.038, -3.038, -4.931], [-7.596, -10.055, -4.864], [-4.557, -10.055, -4.864], [-4.557, -4.247, -4.864], [-1.519, -4.247, -4.864], [-6.076, -1.428, -4.054], [-3.038, -1.428, -4.054], [-6.076, -7.236, -4.054], [-3.038, -7.236, -4.054], [-4.557, -1.385, -3.02], [-1.519, -1.385, -3.02], [-4.557, -7.193, -3.02], [-7.596, -7.193, -3.02], [-7.596, -10.19, -2.931], [-4.557, -10.19, -2.931], [-4.557, -4.382, -2.931], [-1.519, -4.382, -2.931], [-6.076, -10.147, -1.897], [-3.038, -10.147, -1.897], [-3.038, -4.339, -1.897], [-6.076, -4.339, -1.897], [-4.557, -1.52, -1.087], [-1.519, -1.52, -1.087], [-4.557, -7.328, -1.087], [-7.596, -7.328, -1.087], [-3.038, -2.729, -1.02], [-6.076, -2.729, -1.02], [-3.038, -8.537, -1.02], [-6.076, -8.537, -1.02], [-3.038, -0.118, -0.913], [-6.076, -0.118, -0.913], [-3.038, -5.926, -0.913], [-6.076, -5.926, -0.913], [-4.557, -1.303, 0.913], [-1.519, -1.303, 0.913], [-4.557, -7.111, 0.913], [-7.596, -7.111, 0.913], [-7.596, -10.308, 1.02], [-4.557, -10.308, 1.02], [-4.557, -4.5, 1.02], [-1.519, -4.5, 1.02], [-6.076, -11.517, 1.087], [-3.038, -11.517, 1.087], [-3.038, -5.709, 1.087], [-6.076, -5.709, 1.087], [-4.557, -2.89, 1.897], [-1.519, -2.89, 1.897], [-4.557, -8.698, 1.897], [-7.596, -8.698, 1.897], [-3.038, -2.847, 2.931], [-6.076, -2.847, 2.931], [-3.038, -8.655, 2.931], [-6.076, -8.655, 2.931], [-3.038, -0.036, 3.02], [-6.076, -0.036, 3.02], [-3.038, -5.844, 3.02], [-6.076, -5.844, 3.02], [-4.557, -11.61, 4.054], [-7.596, -11.61, 4.054], [-1.519, -5.802, 4.054], [-4.557, -5.802, 4.054], [-3.038, -2.982, 4.864], [-6.076, -2.982, 4.864], [-3.038, -8.79, 4.864], [-6.076, -8.79, 4.864], [-1.519, -4.192, 4.931], [-4.557, -4.192, 4.931], [-7.596, -10.0, 4.931], [-4.557, -10.0, 4.931], [-1.521, -1.581, 5.038], [-4.561, -1.581, 5.038], [-7.593, -7.378, 5.052], [-4.564, -7.378, 5.052], [-3.045, -8.56, 6.866], [-6.084, -8.555, 6.882], [-6.079, -2.773, 6.884], [-3.04, -2.758, 6.883], [-6.089, -0.126, 6.956], [-4.581, -1.354, 7.007], [-1.514, -1.356, 7.01], [-3.05, -0.152, 6.986], [-3.038, -5.931, 7.001], [-4.553, -7.144, 7.036], [-7.603, -7.144, 7.038], [-6.076, -5.934, 7.063], [-6.097, -10.152, 7.846], [-3.061, -10.141, 7.859], [-3.034, -4.33, 7.9], [-6.068, -4.321, 7.966], [-7.613, -10.108, 8.908], [-4.585, -10.116, 8.911], [-4.609, -1.478, 8.937], [-1.494, -1.48, 8.945], [-4.523, -7.301, 8.981], [-7.639, -7.29, 8.988], [-4.523, -4.274, 9.004], [-1.539, -4.275, 9.001], [-3.055, -1.519, 9.85], [-6.08, -7.341, 9.928], [-6.086, -1.448, 10.035], [-3.046, -7.142, 10.057], [-7.634, -10.172, 10.836], [-6.12, -11.524, 10.861], [-4.591, -10.188, 10.842], [-3.064, -11.441, 10.922], [-6.052, -5.703, 10.856], [-1.534, -4.214, 10.973], [-4.526, -4.225, 10.994], [-3.069, -8.795, 11.05], [-6.103, -8.856, 11.07], [-6.063, -2.981, 11.09], [-3.038, -5.616, 11.145], [-3.041, -2.853, 11.154], [-3.073, -0.64, 12.872], [-4.646, -10.376, 12.97], [-7.667, -10.404, 13.028], [-6.072, -6.196, 12.886], [-1.332, -4.508, 12.948], [-4.69, -4.512, 13.022], [-3.122, -8.711, 13.201], [-7.582, -7.477, 13.629], [-2.97, -5.435, 13.844], [-4.614, -7.372, 13.871], [-1.493, -1.545, 13.935], [-6.173, -9.259, 14.108], [-4.601, -1.523, 14.018], [-0.047, 0.015, 14.335], [-6.076, -3.171, 14.112], [-2.988, -1.619, 15.739], [-2.876, -6.268, 15.839], [-4.804, -7.017, 16.17], [-7.908, -7.907, 16.874], [-7.606, -10.854, 16.863], [-2.397, -4.58, 17.018], [-4.718, -10.176, 17.048], [-5.903, -5.33, 17.995], [-0.376, -1.172, 17.269], [-4.998, -3.224, 17.078], [-0.931, -2.971, 19.61], [-3.941, -1.202, 19.169], [-4.012, -11.274, 20.014], [-7.396, -6.404, 19.959], [-4.026, -4.414, 19.907], [-7.041, -9.608, 19.624], [-4.281, -7.742, 19.493], [-2.965, -2.645, 22.696], [-6.059, -1.252, 23.015], [-6.053, -11.006, 22.74], [-3.029, -5.905, 22.596], [-6.024, -4.52, 22.495], [-2.972, -9.305, 22.448], [-5.944, -7.672, 22.508]]}}], "notes_on_the_results": {"notes": ["in cell 1 one or more of the contact's atoms have at least four O neighbours, as in their oxide, which the mixed layer's thickness can miss; the barrier is that of this reacted interface", "in cell 1 the two interfaces together hold much more O than the semiconductor's formula gives, as the search could add and remove atoms; a real contact with less O to draw on could have another barrier", "the relaxation of cell 1 stopped before it had settled, so those values aren't a fully relaxed interface's", "at electron barriers under 0.31 eV the Fermi level is inside r²SCAN's own conduction band, whose electrons may hold the barrier up", "in its cell the two crystals have mixed, so the interface isn't abrupt: the barrier there is that of the mixed layer found, and not of the contact's own crystal and face, and the interface energy includes the heat of that reaction, as far as this thin cell and short search let it go", "the search could add or remove atoms at the chemical potentials given, as if from a reservoir, and the interface energy includes what that gained; had the two crystals been their only source, with pure elements left over, the same cells would give −6.22 J/m², or less if those elements reacted in turn", "the valence edge is the highest level on the k-mesh, without spin–orbit coupling, so the gap and the hole barrier may be a little over this method's converged values", "the bulk lattices, and any relaxation that isn't's, with its printed forces, are from older builds, which hold a lanthanide's 4f shell in the core by other PAW files: pslibrary's, with an added f projector"]}, "run_times": ["structure search with the learned potential PET-MAD (221 atoms): 1,128 s on 16 vCPUs (AMD EPYC).", "r²SCAN relaxation (221 atoms): 4,486 s on 16 vCPUs (AMD EPYC).", "r²SCAN single point of a contact's cell (221 atoms): 63 s on 32 vCPUs (AMD EPYC).", "r²SCAN single point of the bulk semiconductor in the DFT code (10 atoms): 6 s on 16 vCPUs (AMD EPYC).", "r²SCAN single points of the bulk references in the DFT code, 4 runs (2 to 10 atoms): 6 to 8 s each on 8 vCPUs (AMD EPYC, Intel Xeon)."]}